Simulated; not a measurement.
{"formula": "LaTaO4", "space_group": "P2_1/c", "property": "point defect", "of": {"defect": "Zr on La's site"}, "method": {"name": "HSE06 supercell at one k-point, with the atoms held where r²SCAN left them after a search in PBEsol, and corrected for its size", "program": "VASP 6.6.1, with our DFT code for the band gap and the permittivities, and pydefect 0.10.1 for the correction", "known_error": "Twenty donors' levels were 0.13 eV from measured ones on average, but the eight deeper than 0.1 eV were 0.3 off and the worst 1.2."}, "notes": ["Charges from +2 to −1 were calculated, in a supercell of 48 atoms whose images lie 9.5 Å apart. There, at one mean-value k-point, away from Γ, VASP relaxed 14 defect structures with PBEsol, and then, with r²SCAN, the best at each charge that the defect held. A relaxation stops, often at its first step in the second functional, once it is predicted to gain under 4 meV more in the first or 8 meV in the second, and that gain is counted. One that runs out of steps may have up to 50 meV left. The size correction (after Kumagai and Oba) uses a static permittivity of 28 to 120 by axis.", "Only the nearest neighbours are listed, so longer bonds may be left out.", "In such a compound of Ta, HSE06's gap may be too wide as well as too narrow, and the levels' depths err with it.", "The remaining notes are on the crystal's structure and ground state.", "In a wide-gap oxide of Ti, V, Nb, Ta, Mo or W, the gap in r²SCAN is typically 0 to 15% below the measured edge of absorption, by our tests."], "caution": "Some of these results are doubtful; see the notes after them.", "values": {"host_band_gap_eV": 5.03, "stable_charges": [2, 1, 0], "further_charges_may_be_stable": true, "transition_levels": [{"charges": "+2/+1", "above_valence_band_eV": 0.86, "below_conduction_band_eV": 4.17}, {"charges": "+1/0", "above_valence_band_eV": null, "below_conduction_band_eV": null}]}, "structure": {"cell": {"a": 7.67, "b": 5.576, "c": 7.822, "beta": 101.4}, "sites": [["La", "4e", 0.1552, 0.2275, 0.4027], ["Ta", "4e", 0.3329, 0.7344, 0.197], ["O", "4e", 0.1183, 0.5171, 0.1686], ["O", "4e", 0.1649, -0.01, 0.1368], ["O", "4e", 0.332, 0.6662, 0.9479], ["O", "4e", 0.4474, 0.083, 0.7894]], "relaxed_in": "r²SCAN", "starting_structure": "a measured one from the Crystallography Open Database"}, "ground_state": {"method": "r²SCAN", "program": "our DFT code", "energy_above_hull_meV_per_atom": 0, "magnetic_order": "none"}, "notes_on_the_results": {"notes": ["VASP then ran HSE06 on three of the defect's structures and on the perfect cell, with the atoms held. Those are the states that were stable in r²SCAN or might become so, with any other spin that lay lowest in PBEsol but that neither of the two could hold, and the hybrid hasn't tested any other charge. The valence-band top is the perfect cell's highest level, moved by r²SCAN's step from its k-point to the true top, and the gap of 5.0 eV is HSE06's by our DFT code. These values leave out spin–orbit coupling, which narrows the ground state's gap by 0.05 eV.", "As the Fermi level rises through the gap, the defect's charge goes from +2 to +1, then 0. (+2/+1) lies 0.86 eV above the valence-band top and 4.17 eV below the conduction-band bottom. (+1/0) isn't settled: at a charge of 0, the study in r²SCAN, with self-interaction taken out, traps its electron, and the hybrid binds it less than that study does, and by under 0.6 eV if at all, on a structure from that study. It isn't known whether the defect can turn negative.", "Counting from the valence-band top, the study from r²SCAN's energies, in the same gap, has (+2/+1) at 0.99 eV; (+1/0) at 4.55 eV. That study's energy at a charge of 0 isn't plain r²SCAN's, whose self-interaction tends to spread a carrier. The trapped electron's energy is taken from its orbital, as calculated in the same structure without that carrier.", "At a charge of +1, it has 6 O at 2.03 to 2.27 Å, where La had 8 O at 2.37 to 2.82 Å (of which 2 O are now 3.21 to 3.31 Å away), and lies 0.5 Å off the site. At a charge of +2, with one unpaired electron and 86% of the atoms' spin on two O, it has 8 O at 2.01 to 3.02 Å, where La had 8 O at 2.37 to 2.82 Å, and lies 0.3 Å off the site.", "With self-interaction taken out, the study in r²SCAN traps an electron 0.48 eV from the conduction-band bottom, at a charge of 0. Methods can differ by half an eV or more on such a carrier, even on one structure.", "Where Zr has a partly filled d or f shell, its levels are less sure, since its structures and spins come from semilocal functionals, and a hybrid too can misplace such a shell. At a charge of −1 the extra electrons spread widely from each of the search's usual starting structures that settled in PBEsol, whose conduction band lies too low. So four distorted starting structures were relaxed again at a k-point where that band lies 0.24 eV higher. None gave a settled structure with those electrons localised in the gap. A DX centre isn't ruled out.", "These further numbers aren't settled. A state at a charge of 0 isn't counted, since a carrier is bound less than in r²SCAN with its self-interaction taken out. If it is counted, then by HSE06's own states, at +2, +1 and 0, (+1/0) lies 0.19 eV below the conduction-band bottom.", "No starting structure put a second electron into the first one's distortion, so a state with two may lie lower than any here, which would deepen its level or add one."]}, "run_times": {"this_property": ["Our DFT code, r²SCAN single point (24 atoms, 32 k-points): 9 s on 4 vCPUs (AMD EPYC 9R45).", "Our DFT code, HSE06 single point with band energies (24 atoms, 18 k-points, bands at 5 k-points): 2.4 min on 16 vCPUs (AMD EPYC).", "Our DFT code, r²SCAN single point with band energies (24 atoms, 54 k-points, bands at 4 k-points): 18 s on 4 vCPUs (Intel Xeon Platinum 8488C).", "Our DFT code, r²SCAN DFPT Γ-point phonons, permittivity and Born charges with their ground state (24 atoms, 32 k-points, further k-points of its own for the field's response): 7.3 min on 4 vCPUs (Intel Xeon Platinum 8488C).", "Our DFT code, r²SCAN DFPT Γ-point phonons with their ground state (24 atoms, 120 k-points): 90 s on 16 vCPUs (AMD EPYC).", "pydefect, finite-size charge corrections, 27 runs: 2 to 3 s each on 4 vCPUs (AMD EPYC), summing to 60 s.", "Its runs, timed or not, include those on the perfect crystal, and the semilocal search for the defect's structures."]}}